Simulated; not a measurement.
{"formula": "Ba2Mg5Sn3", "space_group": "Ibam", "property": "Bader charges", "method": {"name": "r²SCAN, with Bader's analysis of the density", "program": "our DFT code", "known_error": "In our tests on over 100 crystals, our DFT code's and VASP's mean charges of an element differed by 0.01 e in the median, and by about 0.3 e at most, in perchlorates, where our DFT code's match a calculation with all the electrons."}, "notes": ["Sites are numbered by element in the order of the structure's list, and are given only where an element's atoms differ by 0.05 e or more.", "A Bader charge is not an oxidation state: in a salt it's usually smaller, and in an alloy it also counts how the atoms share the space.", "Our own script averages the atoms' charges, and gives any maximum of the density on a bond between two like atoms of a non-metal or metalloid to those atoms.", "Electrons between the atoms, as in an electride, count as an atom's unless the density has a maximum there.", "The values leave out spin–orbit coupling."], "structure": {"cell": {"a": 12.426, "b": 13.946, "c": 6.868}, "sites": [["Ba", "8j", 0.2408, 0.3766, 0], ["Mg", "4a", 0, 0, 0.25], ["Mg", "8g", 0, 0.2351, 0.25], ["Mg", "8j", 0.1285, 0.6241, 0], ["Sn", "4b", 0.5, 0, 0.25], ["Sn", "8j", 0.1412, 0.122, 0]], "relaxed_in": "r²SCAN", "starting_structure": "a calculated one from the Alexandria database"}, "values": {"mean_charges_e": {"Ba": 1.22, "Mg": 0.95, "Sn": -2.4}, "charges_of_unlike_sites_e": {"Mg1": 1.43, "Mg2": 1.18, "Mg3": 0.48, "Sn1": -1.91, "Sn2": -2.65}, "mean_basin_volumes_Å3": {"Ba": 30.7, "Mg": 14.8, "Sn": 54.1}}, "ground_state": {"method": "r²SCAN", "program": "our DFT code", "energy_above_hull_meV_per_atom": 41, "magnetic_order": "none"}, "run_times": {"this_property": ["Our DFT code, r²SCAN single point with Bader charges (20 atoms, 144 k-points): 21 s on 16 vCPUs (AMD EPYC)."]}}